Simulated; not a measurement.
{"material": "amorphous Si₈₇B₁₃ oxynitride with 23% N", "nominal_atomic_percent": {"B": 4.75, "N": 14.59, "O": 48.85, "Si": 31.8}, "how_its_cells_were_made": "The learned potential PET-MAD-S 1.6 cooled 6 melts of about 101 atoms (starting temperature 4400 to 4500 K) at 120 K/ps, with its pressure corrected to DFT's, to 45% of their starting temperature, and then to 300 K in a few ps. VASP, in r²SCAN+rVV10 without spin, then relaxed each glass's atoms and volume at 0 K. Springs kept the hot anions from pairing. So fast a quench leaves more disorder than a real glass has, and the composition may really crystallise or unmix.", "cell": "Number 5 of 6. One cell's values scatter about the glass's.", "atoms_in_the_cell": {"B": 5, "N": 15, "O": 49, "Si": 32}, "structure": {"method": "A learned potential's quench, last relaxed in r²SCAN+rVV10 by our DFT code.", "cubic_cell_side_angstrom": 11.446, "positions_angstrom": {"B": [[2.18, 3.15, 4.22], [4.91, 11.44, 2.74], [1.74, 9.07, 5.32], [6.17, 4.7, 2.54], [2.33, 1.83, 6.04]], "N": [[1.71, 5.7, 10.82], [9.05, 5.32, 7.42], [3.11, 4.22, 4.08], [5.72, 8.37, 10.24], [0.64, 3.23, 4.05], [5.71, 7.32, 1.76], [4.27, 0.39, 11.07], [1.11, 5.79, 4.86], [1.92, 0.11, 0.26], [1.23, 1.28, 6.74], [8.69, 5.15, 10.29], [2.38, 1.75, 4.58], [0.03, 0.02, 4.5], [4.09, 5.28, 9.35], [4.35, 5.61, 6.34]], "O": [[5.31, 8.1, 4.36], [8.42, 7.4, 2.71], [2.04, 5.94, 7.62], [11.08, 4.45, 9.23], [3.67, 7.37, 11.42], [9.05, 0.53, 9.65], [11.09, 6.49, 6.9], [7.79, 7.46, 0.15], [0.06, 10.81, 7.52], [6.13, 9.85, 6.14], [3.32, 6.81, 3.29], [3.43, 2.54, 0.99], [5.04, 9.67, 0.93], [10.65, 0.38, 0.21], [1.14, 8.96, 4.09], [8.31, 9.4, 9.85], [3.62, 0.32, 2.41], [3.19, 9.47, 10.06], [1.33, 5.44, 2.22], [2.28, 0.19, 9.0], [2.04, 10.3, 5.83], [5.31, 0.82, 6.66], [7.25, 5.27, 1.95], [0.16, 10.23, 1.99], [3.96, 7.66, 8.19], [6.63, 4.78, 8.63], [9.89, 2.75, 10.89], [11.39, 3.98, 6.61], [7.68, 7.15, 8.83], [5.9, 0.37, 1.83], [5.49, 3.39, 10.79], [5.38, 3.22, 5.5], [10.06, 9.18, 3.83], [10.84, 4.84, 0.52], [7.16, 11.16, 8.2], [5.52, 5.4, 3.69], [7.52, 9.44, 4.03], [4.8, 10.16, 8.3], [1.9, 8.02, 6.14], [5.18, 2.82, 8.3], [6.91, 11.22, 10.92], [9.96, 5.16, 4.82], [0.74, 1.3, 2.24], [5.59, 3.57, 2.09], [4.03, 5.03, 0.66], [0.01, 1.42, 9.32], [3.25, 2.53, 6.75], [5.18, 10.72, 3.86], [8.81, 7.47, 5.37]], "Si": [[4.92, 7.0, 3.25], [10.69, 4.89, 7.77], [4.51, 4.56, 5.12], [1.29, 6.57, 6.36], [11.42, 9.98, 3.56], [7.37, 6.87, 1.59], [5.35, 4.09, 9.3], [0.89, 5.35, 0.68], [0.49, 0.12, 1.13], [3.27, 0.93, 0.93], [7.86, 10.93, 9.64], [11.44, 4.45, 5.01], [0.79, 1.48, 3.85], [5.6, 11.12, 0.37], [4.42, 8.84, 9.16], [6.01, 9.55, 4.58], [9.51, 6.18, 6.02], [5.84, 10.89, 7.33], [0.9, 0.61, 8.28], [8.7, 8.36, 3.98], [4.67, 3.56, 0.73], [8.03, 5.55, 8.86], [2.9, 11.03, 10.36], [2.23, 5.63, 3.57], [3.35, 5.85, 10.85], [4.85, 2.36, 6.81], [0.73, 11.25, 6.07], [10.25, 1.29, 10.39], [3.7, 6.07, 7.81], [7.4, 8.07, 10.11], [10.04, 4.35, 10.59], [5.02, 8.15, 0.37]]}}, "density": {"method": "The volume that VASP's r²SCAN+rVV10 gave after the learned potential's quench.", "known_error": "It was 4% from the measured density (root mean square) in 45 oxide glasses and dense films.", "g_per_cm3": 2.16}, "thermal_conductivity": {"method": "Calculated by the harmonic theory of Allen and Feldman, in r²SCAN+rVV10 without spin, by our plane-wave PAW DFT code. That relaxed the cell's atoms again at its volume, to 0.003 eV/Å, and found its force constants by perturbation theory, at 500 eV and Γ. They were interpolated to 4×4×4 wavevectors, with the long-ranged forces of the Born charges. A mode's diffusivity sums its couplings to the others by the heat flux, and we gave that sum's delta function a Gaussian's standard deviation of 1.6 meV, which is four spacings of the lower half of the modes. The modes have Bose–Einstein statistics, and the structure is frozen at every temperature. Anharmonicity, the long free paths of sound waves, any electrons' heat and a film's interfaces are left out.", "known_error": "It usually reads low, and it failed its check on films. For about 55 bulk oxide glasses at room temperature, it gave a median 0.8 of the measured value, and 0.65 to 1.1 for eight in ten. About a quarter of those were measured as diffusivities, which we multiplied by our own heat capacities. For 19 oxide and nitride films the median was 0.8 too, but that range was 0.5 to 1.6, and it predicted the changes between one laboratory's films no better than assuming none. In–Zn and In–Ga–Zn oxides read 0.45 to 0.75, and no oxide of Hf or Zr could be checked. Other temperatures are nearly unchecked, and the cold values can be much lower still, as Si₃N₄'s was at 100 K.", "at_300_k_w_per_m_k": 0.832, "along_x_y_and_z_at_300_k_w_per_m_k": [0.686, 0.836, 0.975], "by_temperature_w_per_m_k": {"100 K": 0.389, "150 K": 0.557, "200 K": 0.677, "250 K": 0.766, "300 K": 0.832, "400 K": 0.924, "500 K": 0.981, "600 K": 1.02}}, "dielectric_response": {"method": "Perturbation theory in r²SCAN+rVV10 by our DFT code, on a shifted 2×2×2 mesh, with the ions' part from the harmonic modes at Γ. One soft mode can dominate that part in a cell.", "known_error": "These weren't themselves checked against measurements. In 356 oxide cells both constants were a median 2% above those of a method in VASP, whose static constant erred by about 25% against measured oxides. That one was 1.6 to 1.8 times too high for five of nine films with much La or Zr, and only 0.4 to 0.6 of the four highest measured constants, those of Nb₂O₅, SrTa₂O₆, LaLuO₃ and a bismuth borate.", "electronic_dielectric_constant": 2.35, "static_dielectric_constant": 4.18, "mean_born_charges_e": {"B": 1.99, "N": -1.88, "O": -1.66, "Si": 3.12}}, "run_times": ["r²SCAN+rVV10 relaxation, perturbation theory with a field and Allen–Feldman sums in our DFT code (101 atoms): 461 s on 16 vCPUs (AMD EPYC)."]}